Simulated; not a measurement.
{"formula": "BaCo2P2", "space_group": "I4/mmm", "property": "magnetic ground state among collinear orders", "method": {"name": "r²SCAN", "program": "dft", "known_error": "On metals of V to Ni other than oxides and halides in our tests, it told rightly whether a magnet has a net moment or is an antiferromagnet in 82 of 96, made strong magnets' net moments 14% too large on average, and gave moments to 13 of 22 that have no magnetic order. Its competing phases and elements may have used any of our builds. Put on one zero, their energies agreed within 0.13 meV per atom in nine of ten, but about one magnetic run in fifty ended in another state."}, "notes": ["The moments are spins alone, and a site's is that within a sphere whose radius is about 0.4 of its atom's shortest bond.", "The polarisation is averaged over about 0.1 eV.", "Moments that are too large can reverse the polarisation's sign, as they do in iron.", "In our tests r²SCAN made most magnetic metals' net moments too large, a few by over half. A weak moment can be several times too large, and even a large one may not be real."], "caution": "Some of these results are doubtful; see the notes after them.", "structure": {"cell": {"a": 3.807, "c": 12.325}, "sites": [["Ba", "2a", 0, 0, 0], ["Co", "4d", 0, 0.5, 0.25], ["P", "4e", 0, 0, 0.3387]], "relaxed_in": "r²SCAN", "starting_structure": "a calculated one, made by putting other elements into a structure from the Materials Project or the Crystallography Open Database and relaxing it with the learned potential PET-OMat"}, "values": {"magnetic_order": "ferromagnetic", "kind_of_order_is_decided_in_this_method": false, "net_moment_μB_per_formula_unit": 1.06, "magnetisation_T": 0.14, "site_moments_μB": {"Co": 0.56}, "spin_polarisation_at_fermi_level_percent": 41, "list_of_orders": [{"order": "parallel spins", "energy_meV_per_magnetic_atom": 0}, {"order": "spins opposed in none of the Co–Co pairs at 2.69 Å and all at 6.16 Å", "energy_meV_per_magnetic_atom": 0.5}, {"order": "spins opposed in half of the Co–Co pairs at 2.69 Å and all at 6.16 Å", "energy_meV_per_magnetic_atom": 31}, {"order": "spins opposed in half of the Co–Co pairs at 2.69 Å and none at 6.16 Å", "energy_meV_per_magnetic_atom": 31}, {"order": "spins opposed in all of the Co–Co pairs at 2.69 Å and all at 6.16 Å (0.2 μB on Co)", "energy_meV_per_magnetic_atom": 73}]}, "ground_state": {"method": "r²SCAN", "program": "dft", "energy_above_hull_meV_per_atom": 0}, "notes_on_the_results": {"notes": ["By their coarse meshes of k-points, the list's energies can be several meV off.", "The magnetic order is undecided, since the lowest states are too close to rank with confidence. One of them has opposed spins and no net moment, and the values are for another.", "This is the lowest state found from 11 collinear starts. The list's distances and energies, per Co, are from rougher runs with fewer k-points, on the structure relaxed from parallel spins. With the full k-points, and relaxed only where that promised a gain, the best other state lies 0.7 meV per Co higher. The list leaves out further states, from +31 up."]}}